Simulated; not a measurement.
{"material": "Sn(100) on TiN(110) (rock salt structure)", "family": "metal films on conducting carbides and nitrides", "design": {"metal": "Sn(100)", "substrate": "TiN(110)"}, "interface": "Sn(100) on TiN(110) (rock salt structure)", "metal_structure": "β-tin", "model": "A clean film on a clean face, at 0 K. It is strained to a common cell with at least six of its atoms to a layer, and never to a smaller one or a multiple of that, even where the two lattices match, so it usually meets the face at many different sites. The work of adhesion is the work to part them, or twice the metal's surface energy if that is less. The contact angle follows from it by the Young–Dupré equation.", "method": "r²SCAN+rVV10 with PAW at 450 eV, in the DFT code. The learned potential PET-MAD searched for the face's reconstruction and the film's placing, and DFT relaxed the lowest that it found, with the ceramic's lower half held and the film's outer layers rigid. There is no dipole correction. Each material's crystal and surface energy, and an insulator's band edges, were calculated once beforehand, and aren't among this design's timed runs.", "check_against_measurements": {"summary": "The work of adhesion was compared with published wetting, mostly read at second hand (Samsonov 1980, Xiao 1996, Nicholas 1998, Frage 2002, and others). Nearly all is of liquid drops, whose works were divided by 0.78, the median ratio of the liquids' measured tensions to the calculated surface energies. Only six pairs on these crystals were scored, too few for a verdict. Changes between Ag, Cu, Co and Ni on TiN were 0.89 J/m² off, against 1.68 for predicting none. The one change of substrate was 2.7 J/m² off, against a single doubtful angle for Co on ZrN, so the least change is supported only for a change of metal. On TiN and TiC, Ag, Cu, Co and Sn came out 0.5 to 1.2 J/m² too high. Pairs that reacted in the laboratory or were disputed were left out, though some are allowed here, such as Co on TiC. The angle was not scored, and the height is unchecked. Those six are all on the rock salt structure. Two that were found later, Cu on Mo₂C and Ag on Ti₂SnC, were missed by 0.1 and 0.2 J/m². The second was calculated to wet fully, so its value is just twice silver's surface energy. The other structures are unchecked, as are films of Sb, Bi and compounds.", "properties": {"work of adhesion": {"bar": "missed, with an error in a change of 1.30 J/m² where at most 0.45 was allowed, on 4 independent changes where 8 were needed", "least_change_taken_as_resolved": "1.5 J/m²"}}}, "work_of_adhesion_J_per_m2": 1.19, "work_to_part_J_per_m2": 1.99, "work_to_part_before_sides_relax_J_per_m2": 2.46, "work_to_part_by_PET_MAD_J_per_m2": 1.69, "contact_angle_degrees": 0, "metal_surface_energy_J_per_m2": 0.59, "ceramic_surface_energy_mean_of_both_faces_J_per_m2": 3.23, "first_layer_above_highest_ceramic_atom_angstrom": 2.29, "first_layer_to_nearest_ceramic_atom": {"Sn–Ti": {"least_angstrom": 2.91, "mean_angstrom": 3.01}, "Sn–N": {"least_angstrom": 2.34, "mean_angstrom": 3.05}}, "area_angstrom2": 75.7, "film_principal_strains": [0.0184, 0.0044], "angle_as_laid_between_film_shortest_in_plane_bond_and_face_shortest_repeat_degrees": 14.9, "k_mesh": [4, 2, 1], "structure_relaxed_by_PET_MAD": {"cell_angstrom": [[5.975, 0.0, 0.0], [0.0, 12.675, 0.0], [0.0, 0.0, 29.668]], "elements": ["Ti", "Ti", "Ti", "Ti", "Ti", "Ti", "N", "N", "N", "N", "N", "N", "Ti", "Ti", "Ti", "Ti", "Ti", "Ti", "N", "N", "N", "N", "N", "N", "Ti", "Ti", "Ti", "Ti", "Ti", "Ti", "N", "N", "N", "N", "N", "N", "Ti", "Ti", "Ti", "Ti", "Ti", "Ti", "N", "N", "N", "N", "N", "N", "Ti", "Ti", "Ti", "Ti", "Ti", "Ti", "N", "N", "N", "N", "N", "N", "Ti", "Ti", "Ti", "Ti", "Ti", "Ti", "N", "N", "N", "N", "N", "N", "Sn", "Sn", "Sn", "Sn", "Sn", "Sn", "Sn", "Sn", "Sn", "Sn", "Sn", "Sn", "Sn", "Sn", "Sn", "Sn", "Sn", "Sn", "Sn", "Sn", "Sn", "Sn", "Sn", "Sn", "Sn", "Sn", "Sn", "Sn", "Sn", "Sn", "Sn", "Sn"], "positions_angstrom": [[1.494, 2.112, 5.639], [1.494, 6.337, 5.639], [1.494, 10.562, 5.639], [4.481, 2.112, 5.639], [4.481, 6.337, 5.639], [4.481, 10.562, 5.639], [1.494, 0.001, 5.5], [1.494, 4.226, 5.5], [1.494, 8.451, 5.5], [4.481, 0.001, 5.5], [4.481, 4.226, 5.5], [4.481, 8.451, 5.5], [5.974, -0.0, 6.86], [5.974, 4.225, 6.86], [5.974, 8.45, 6.86], [2.987, -0.0, 6.86], [2.987, 4.225, 6.86], [2.987, 8.45, 6.86], [5.975, 2.112, 6.949], [5.975, 6.338, 6.949], [5.975, 10.563, 6.949], [2.988, 2.112, 6.949], [2.988, 6.338, 6.949], [2.988, 10.563, 6.949], [1.494, 2.113, 8.447], [1.494, 6.338, 8.447], [1.494, 10.563, 8.447], [4.481, 2.113, 8.447], [4.481, 6.338, 8.447], [4.481, 10.563, 8.447], [1.494, 0.0, 8.447], [1.494, 4.225, 8.447], [1.494, 8.45, 8.447], [4.481, 0.0, 8.447], [4.481, 4.225, 8.447], [4.481, 8.45, 8.447], [-0.004, -0.001, 9.959], [-0.002, 4.228, 9.958], [-0.002, 8.452, 9.975], [2.986, -0.001, 9.958], [2.984, 4.228, 9.959], [2.986, 8.452, 9.975], [0.0, 2.114, 9.932], [-0.016, 6.339, 9.952], [0.017, 10.564, 9.952], [2.988, 2.114, 9.932], [3.005, 6.339, 9.953], [2.972, 10.563, 9.953], [1.492, 2.108, 11.494], [1.492, 6.34, 11.438], [1.492, 10.57, 11.57], [4.48, 2.12, 11.494], [4.479, 6.333, 11.57], [4.479, 10.564, 11.437], [1.494, -0.0, 11.484], [1.493, 4.216, 11.462], [1.494, 8.457, 11.49], [4.481, 0.008, 11.46], [4.481, 4.224, 11.484], [4.481, 8.442, 11.49], [-0.019, 12.728, 12.887], [0.016, 4.175, 12.889], [-0.002, 8.452, 12.927], [3.004, 12.726, 12.888], [2.969, 4.175, 12.889], [2.986, 8.452, 12.928], [5.975, 2.112, 12.831], [6.012, 6.326, 12.881], [5.938, 10.576, 12.881], [2.988, 2.113, 12.831], [2.95, 6.325, 12.881], [3.025, 10.577, 12.882], [7.465, 6.238, 14.674], [7.455, 9.249, 15.411], [7.466, 12.642, 15.392], [7.468, 15.768, 15.309], [4.477, 7.652, 15.406], [4.476, 10.669, 14.678], [4.472, 13.816, 15.306], [4.478, 16.955, 15.394], [4.483, 4.984, 18.259], [4.472, 8.223, 18.299], [4.48, 11.305, 18.353], [4.476, 14.456, 18.288], [7.469, 5.613, 18.354], [7.46, 8.691, 18.304], [7.467, 11.931, 18.255], [7.462, 15.136, 18.292], [7.469, 6.481, 21.234], [7.469, 9.65, 21.234], [7.469, 12.819, 21.234], [7.469, 15.988, 21.234], [4.481, 7.273, 21.234], [4.481, 10.442, 21.234], [4.481, 13.611, 21.234], [4.481, 16.78, 21.234], [4.481, 4.897, 24.168], [4.481, 8.066, 24.168], [4.481, 11.234, 24.168], [4.481, 14.403, 24.168], [7.469, 5.689, 24.168], [7.469, 8.858, 24.168], [7.469, 12.027, 24.168], [7.469, 15.196, 24.168]]}, "structure_relaxed_by_DFT": {"cell_angstrom": [[5.975, 0.0, 0.0], [0.0, 12.675, 0.0], [0.0, 0.0, 29.668]], "elements": ["Ti", "Ti", "Ti", "Ti", "Ti", "Ti", "N", "N", "N", "N", "N", "N", "Ti", "Ti", "Ti", "Ti", "Ti", "Ti", "N", "N", "N", "N", "N", "N", "Ti", "Ti", "Ti", "Ti", "Ti", "Ti", "N", "N", "N", "N", "N", "N", "Ti", "Ti", "Ti", "Ti", "Ti", "Ti", "N", "N", "N", "N", "N", "N", "Ti", "Ti", "Ti", "Ti", "Ti", "Ti", "N", "N", "N", "N", "N", "N", "Ti", "Ti", "Ti", "Ti", "Ti", "Ti", "N", "N", "N", "N", "N", "N", "Sn", "Sn", "Sn", "Sn", "Sn", "Sn", "Sn", "Sn", "Sn", "Sn", "Sn", "Sn", "Sn", "Sn", "Sn", "Sn", "Sn", "Sn", "Sn", "Sn", "Sn", "Sn", "Sn", "Sn", "Sn", "Sn", "Sn", "Sn", "Sn", "Sn", "Sn", "Sn"], "positions_angstrom": [[1.494, 2.112, 5.639], [1.494, 6.337, 5.639], [1.494, 10.562, 5.639], [4.481, 2.112, 5.639], [4.481, 6.337, 5.639], [4.481, 10.562, 5.639], [1.494, 0.001, 5.5], [1.494, 4.226, 5.5], [1.494, 8.451, 5.5], [4.481, 0.001, 5.5], [4.481, 4.226, 5.5], [4.481, 8.451, 5.5], [5.974, -0.0, 6.86], [5.974, 4.225, 6.86], [5.974, 8.45, 6.86], [2.987, -0.0, 6.86], [2.987, 4.225, 6.86], [2.987, 8.45, 6.86], [5.975, 2.112, 6.949], [5.975, 6.338, 6.949], [5.975, 10.563, 6.949], [2.988, 2.112, 6.949], [2.988, 6.338, 6.949], [2.988, 10.563, 6.949], [1.494, 2.113, 8.447], [1.494, 6.338, 8.447], [1.494, 10.563, 8.447], [4.481, 2.113, 8.447], [4.481, 6.338, 8.447], [4.481, 10.563, 8.447], [1.494, 0.0, 8.447], [1.494, 4.225, 8.447], [1.494, 8.45, 8.447], [4.481, 0.0, 8.447], [4.481, 4.225, 8.447], [4.481, 8.45, 8.447], [0.004, 0.002, 9.98], [-0.006, 4.222, 9.98], [-0.001, 8.45, 9.99], [2.982, 0.002, 9.98], [2.992, 4.222, 9.98], [2.987, 8.45, 9.99], [-0.001, 2.112, 9.927], [-0.011, 6.335, 9.947], [0.01, 10.565, 9.947], [2.987, 2.112, 9.927], [2.998, 6.334, 9.947], [2.976, 10.565, 9.947], [1.491, 2.098, 11.482], [1.492, 6.342, 11.435], [1.491, 10.575, 11.548], [4.479, 2.126, 11.481], [4.479, 6.324, 11.548], [4.479, 10.557, 11.435], [1.492, 0.001, 11.474], [1.492, 4.216, 11.456], [1.492, 8.457, 11.474], [4.48, 0.007, 11.456], [4.48, 4.222, 11.475], [4.48, 8.441, 11.474], [-0.01, 12.726, 12.871], [0.007, 4.172, 12.872], [-0.002, 8.45, 12.879], [2.995, 12.726, 12.871], [2.977, 4.172, 12.872], [2.986, 8.45, 12.879], [5.973, 2.112, 12.806], [6.018, 6.326, 12.864], [5.931, 10.574, 12.864], [2.986, 2.112, 12.806], [2.943, 6.326, 12.864], [3.03, 10.574, 12.864], [7.468, 6.211, 14.696], [7.466, 9.2, 15.355], [7.468, 12.602, 15.355], [7.468, 15.767, 15.289], [4.48, 7.694, 15.355], [4.478, 10.688, 14.697], [4.479, 13.81, 15.286], [4.48, 16.984, 15.356], [4.479, 5.02, 18.164], [4.478, 8.248, 18.211], [4.479, 11.346, 18.209], [4.478, 14.492, 18.194], [7.467, 5.571, 18.212], [7.466, 8.668, 18.214], [7.467, 11.896, 18.165], [7.466, 15.1, 18.195], [7.468, 6.48, 21.125], [7.468, 9.649, 21.125], [7.468, 12.818, 21.125], [7.468, 15.987, 21.125], [4.481, 7.273, 21.125], [4.481, 10.442, 21.125], [4.481, 13.61, 21.125], [4.481, 16.779, 21.125], [4.481, 4.896, 24.059], [4.481, 8.065, 24.059], [4.481, 11.234, 24.059], [4.481, 14.402, 24.059], [7.468, 5.688, 24.059], [7.468, 8.857, 24.059], [7.468, 12.026, 24.059], [7.468, 15.195, 24.059]]}, "work_of_adhesion_is_capped": "The calculated work to part is larger than the metal's own work of cohesion, so the work of adhesion is the latter. The work to part is the interface's, and a margin of under about 0.1 J/m² doesn't settle which would break first.", "notes_on_the_results": {"warnings": ["Relaxed from where they part, the two sides would give 2.06 J/m². The work to part is less, since a side lies lower when it's relaxed as it was first made."]}, "run_times": ["search of a film's placings with PET-MAD (104 atoms): 107 s on 16 vCPUs (AMD EPYC).", "r²SCAN+rVV10 relaxation of a slab, 5 runs (32 to 104 atoms): 36 to 319 s each on 16 vCPUs (AMD EPYC, Intel Xeon)."]}